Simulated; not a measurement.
{"formula": "Sr5Al2Sb6", "space_group": "Pnma", "property": "point defect", "of": {"defect": "Sb vacancy", "site": ["Sb", "4c", 0.5018, 0.25, 0.9095]}, "method": {"name": "r²SCAN+rVV10 supercell at one k-point, searched from several starting structures in PBEsol, corrected for its size, and set against HSE06's band edges", "program": "VASP 6.6.1, with our DFT code for the band edges and the permittivity, and pydefect 0.10.1 for the correction"}, "notes": ["The remaining notes are on the crystal's structure and ground state.", "Without spin–orbit coupling, a narrow gap in r²SCAN+rVV10 of a compound of Sb, Te, Hg or Tl can be too wide as well as too narrow."], "caution": "Some of these results are doubtful; see the notes after them.", "values": {"host_band_gap_eV": 1.29, "stable_charges": null, "transition_levels": [{"charges": "+1/0", "above_valence_band_eV": null, "below_conduction_band_eV": null}, {"charges": "0/-1", "above_valence_band_eV": null, "below_conduction_band_eV": null}], "formation_energy_with_fermi_level_at_valence_band_top_eV": {"+2": 1.27, "+1": 0.76, "0": null, "-1": 3.05}, "formation_energy_with_fermi_level_in_mid_gap_eV": null, "growth_for_these_energies": {"favours_the_defect": "most", "chemical_potentials_from_elements_at_0_K_eV": {"Sb": -0.22}, "in_equilibrium_with": ["solid Sr₃Al₂Sb₄ (structure by analogy)", "solid Sr₃AlSb₃ from the Materials Project"]}, "opposite_growth": {"chemical_potentials_from_elements_at_0_K_eV": {"Sb": -0.06}, "in_equilibrium_with": ["solid AlSb from the Materials Project", "solid SrSb₂ from the Materials Project"], "adds_to_formation_energy_eV": 0.17}, "unpaired_electrons": {"+1": 0, "0": 1, "-1": 0}}, "structure": {"cell": {"a": 12.142, "b": 10.366, "c": 13.404}, "sites": [["Sr", "4c", 0.1618, 0.25, 0.1862], ["Sr", "8d", 0.0804, 0.0257, 0.763], ["Sr", "8d", 0.1688, 0.0212, 0.4648], ["Al", "4c", 0.3114, 0.25, 0.799], ["Al", "4c", 0.4216, 0.25, 0.5665], ["Sb", "4c", 0.1491, 0.25, 0.9359], ["Sb", "4c", 0.3549, 0.25, 0.3779], ["Sb", "4c", 0.4542, 0.25, 0.1213], ["Sb", "4c", 0.5018, 0.25, 0.9095], ["Sb", "8d", 0.1731, 0.5557, 0.1703]], "relaxed_in": "r²SCAN+rVV10", "starting_structure": "a calculated one from the Materials Project"}, "ground_state": {"method": "r²SCAN+rVV10", "program": "our DFT code", "energy_above_hull_meV_per_atom": 0, "magnetic_order": "none"}, "notes_on_the_results": {"notes": ["Charges from +3 to −1 were calculated, in a supercell of 52 atoms whose images lie 10.4 Å apart. There, at one mean-value k-point, away from Γ, VASP relaxed 19 defect structures with PBEsol, and then, with r²SCAN+rVV10, the best at each charge that the defect held. A relaxation stops, often at its first step in the second functional, once it is predicted to gain under 4 meV more in the first or 8 meV in the second, and that gain is counted. One that runs out of steps may have up to 50 meV left. The size correction (after Kumagai and Oba) uses a static permittivity of 16 to 21 by axis. Of three sites it is on the one that is lowest at a charge of +1, by 0.04 and 0.93 eV in PBEsol. Its other charges were started only there, and on another site its levels may differ. Of the five sites that Sb has, only three were calculated.", "Aligned by the mean electrostatic potential, HSE06's valence-band top lies 0.16 eV below r²SCAN+rVV10's, and its conduction-band bottom 0.08 eV above r²SCAN+rVV10's, whose gap is 1.05 eV with the supercell's settings. These values leave out spin–orbit coupling, which narrows the ground state's gap by 0.07 eV. Unless it is said below, a deep level stays put while those edges move, so its depth changes by that edge's shift.", "At a charge of +1, one Sb atom nearby moves 2.5 Å, into the empty site (so that the vacancy is then on that atom's site), and then has 1 Al at 2.74 Å. At a charge of −1, its nearest Al (at first 2.75 Å away) moves about 0.35 Å inwards, and its nearest Sb (at first 2.90 Å away) moves about 0.4 Å inwards. At a charge of 0 the defect has the localised electron. 25% of its orbital is on one Sb, with 20% in all on two more Sb nearby. The first Sb's bond to Sb, of 2.92 Å, lengthens by 0.19 Å, and its 8 bonds to Sr, of 3.48 to 3.73 Å, shorten by between 0.00 and 0.11 Å.", "The following capture's numbers are only for information, and aren't settled, since the energy of one of its two charges isn't. At a charge of 0 the defect can capture a hole from the valence-band top, which frees 1.11 eV. The atoms then move, by 2.5 amu^½ Å in mass-weighted distance, and give 0.20 eV to phonons, so the emission peaks at 0.91 eV. Of that relaxation, 0.04 eV is the correction for the cell's size, mostly for the ions' polarisation beyond it. The motion and its forces are only those within the cell. By the forces that set off that motion, the phonons' mean energy is 19 meV, and so the Huang–Rhys factor is 11. That makes the band 0.15 eV wide at half its height in the cold, and 0.25 eV at 300 K. The two states' parabolas cross 1.0 eV up, which is the classical barrier to capture without light. Any error in HSE06's gap passes into these energies.", "At a charge of 0 the electron is loosely trapped. In our tests such ones came out up to 1.1 eV deeper than in HSE06, so that charge's energy and levels aren't settled. That charge may be the lowest in mid-gap, so the energy there isn't settled.", "These numbers aren't settled, and are only for information. The charges that came out stable are +1, 0 and −1. With the Fermi level at the valence-band top, the formation energy came out at 1.87 eV at a charge of 0. A localised carrier's energy is from an orbital of the distorted cell without it, and moves with its band edge from r²SCAN to HSE06. Counted from the valence-band top, the runs put the level (+1/0) at 1.11 eV and the level (0/−1) at 1.18 eV. In mid-gap the formation energy came out at 1.41 eV.", "With the Fermi level at the valence-band top, the formation energy is 3.00 eV at a charge of +3. By these runs that charge is never stable, and in a larger cell the defect may not keep it.", "At a charge of +2, where it isn't stable, the last carriers may be the band's own, which only so small a cell holds near the defect. At a charge of +1 the vacancy has moved from the site that is named to a neighbouring one, which may be of another kind. Only the nearest neighbours are listed, so longer bonds may be left out.", "Another form of this crystal is 2 meV per atom lower, so this one may be unstable to a distortion that this supercell can't hold."], "on_the_method": {"known_error": "This sort of defect wasn't checked systematically, but donors' levels deeper than 0.1 eV were 0.4 eV from measured ones on average, and anion vacancies' 0.6 eV; formation energies were 0.5 eV off for Schottky and Frenkel pairs, nearly all in halides, and a like calculation of neutral oxygen vacancies was 0.8 eV off."}}, "run_times": {"this_property": ["Our DFT code, r²SCAN single point, 2 runs (52 atoms): 15 s (8 k-points) and 30 s (24 k-points) on 16 vCPUs (AMD EPYC).", "Our DFT code, r²SCAN single point with band energies, 4 runs (52 atoms): from 29 s (3×3×3 k-mesh, bands at 4 k-points) to 73 s (8 k-points, bands at 43 k-points) on 16 vCPUs (AMD EPYC), summing to 3.2 min.", "Our DFT code, HSE06 single point with band energies (52 atoms, 4 k-points, bands at 2 k-points): 38 min on 32 vCPUs (AMD EPYC).", "Our DFT code, r²SCAN DFPT Γ-point phonons, permittivity and Born charges with their ground state (52 atoms, 3×3×3 k-mesh, further k-points of its own for the field's response): 17 min on 16 vCPUs (AMD EPYC).", "pydefect, finite-size charge corrections, 23 runs: 2 to 4 s each on 4 vCPUs (AMD EPYC), summing to 55 s.", "Its runs, timed or not, include those on the perfect crystal, and any on an element, but not those behind its hull of competing phases."]}}